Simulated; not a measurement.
{"formula": "MgPt6Zn5", "space_group": "Immm", "property": "optical response and colour of a metal", "method": {"name": "r²SCAN", "program": "dft", "known_error": "In our tests on 21 metals, its reflectance near 633 nm missed the measured one by 4 percentage points in the median, but by 19 to 28 in copper, TiN and AuAl₂, and in an earlier test by 38 in VN."}, "notes": ["The spectrum is that of independent particles, without local fields or spin–orbit coupling. The free electrons' damping isn't calculated, but taken as 0.1 eV. The transitions between bands are smeared by 0.1 eV, and their lifetimes, which would smooth peaks and dips, are left out.", "A reflectance is a flat surface's at normal incidence, and the colour is that of its mirror reflection in daylight. They and ε are means over polarisations. The film is free-standing and has that mean ε, and the sunlight is AM1.5G. The sphere is far smaller than the wavelength, and a value for a range is a mean over photon energy.", "The lowest plasmon is taken as the first energy at which ε₁ rises through zero with an ε₂ under 2, or under 5 if that zero is sharp. The strongest peak of energy loss can lie far higher. Over 8 eV ε₁ often grazes zero, so the plasmon can be many eV wide, and another zero could have counted. Its energy hasn't been tested against measurement."], "values": {"unscreened_plasma_energy_of_free_electrons_eV": 7.04, "least_unscreened_plasma_energy_over_polarisations_eV": 6.15, "polarisation_of_plasmon_and_onset": "along b", "lowest_plasmon_eV": 16.28, "interband_onset_eV": null, "reflectance_percent": {"450 nm": 52, "550 nm": 57, "633 nm": 60, "650 nm": 60}, "permittivity_at_633_nm": {"ε1": -6.0, "ε2": 15}, "interband_ε2": {"0.5 eV": 20, "0.75 eV": 12, "1 eV": 12, "1.25 eV": 14, "1.5 eV": 16, "2 eV": 14, "3 eV": 10, "5 eV": 6.4}, "plasmonic_quality_−ε1/ε2_at_633_nm": 0.39, "colour_CIELAB": {"L*": 80, "a*": 0, "b*": 5, "C*": 5}, "sunlight_absorbed_by_an_opaque_piece_percent": 34, "daylight_through_a_10_nm_film_percent": 30, "width_of_hyperbolic_range_eV": 0.0, "absorption_of_a_small_sphere_in_water_um2_per_um3": {"400 to 700 nm": 20, "700 to 1350 nm": 5.9}, "mean_interband_ε2_from_800_to_2500_nm": 14}, "structure": {"cell": {"a": 4.053, "b": 6.974, "c": 12.17}, "sites": [["Mg", "2a", 0, 0, 0], ["Pt", "4h", 0, 0.2419, 0.5], ["Pt", "8l", 0, 0.2541, 0.1679], ["Zn", "2d", 0.5, 0, 0.5], ["Zn", "4i", 0, 0, 0.3306], ["Zn", "4j", 0.5, 0, 0.1636]], "relaxed_in": "r²SCAN", "starting_structure": "a calculated one from the Alexandria database"}, "ground_state": {"method": "r²SCAN", "program": "dft", "energy_above_hull_meV_per_atom": 0, "magnetic_order": "none"}, "notes_on_the_results": {"notes": ["The free electrons' plasma energy is 7.04 eV (6.3 along a, 8.4 along b and 6.2 along c). The plasmon is given for light polarised along b, where the crystal conducts best. That polarisation's ε₁ first rises through zero at 4.71 eV, but with an ε₂ of 5.1 that is too damped to count as a plasmon. The lowest zero that is sharp, or has little loss, is the plasmon at 16.28 eV.", "Up to 8 eV, the mean ε₂ of the transitions between bands has a local peak of 16 at 1.6 eV. For light polarised along b, the ε₂ of the transitions between bands is already over 1 at 0.3 eV, the lowest energy that is looked at, so no onset is given. A clear window, in which it stays under 1 just above the plasmon, is looked for only where the plasmon lies under 5 eV.", "At 633 nm, by axis, ε is −1.7 + 17i along a, −15 + 12i along b and −1.5 + 17i along c. Depending on the polarisation, it reflects 53% along a, 75% along b and 53% along c, a contrast of 22 points.", "The absorption of a small sphere of it in water has no strong, clear peak between 0.5 and 5 eV, but rises to 59 μm² per μm³ by 5 eV. The sphere's plasmon needs ε₁ near −3.5 and a small ε₂.", "From 7.65 eV to 8 eV, the highest that is looked at, ε₁ is negative for one polarisation and positive for another, and that is the widest of several such stretches. But to count as hyperbolic it has to be larger in size than ε₂ in both, and no such range is 0.05 eV wide. Within that stretch it comes nearest at 7.84 eV, where ε is −0.15 + 4.3i along a, 0.14 + 4.1i along b and −0.06 + 4.4i along c."]}, "run_times": {"this_property": ["r²SCAN single point with independent-particle optics (12 atoms, 432 k-points, 176 bands, k·p interpolation between the k-points): 4.8 min on 4 vCPUs (AMD EPYC)."]}}